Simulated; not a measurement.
{"formula": "AgCu2PS4", "space_group": "Pmn2_1", "property": "point defect", "of": {"defect": "Cl on S's site", "site": ["S", "4b", 0.2204, 0.6624, 0.6334]}, "method": {"name": "DD-RSH-CAM supercell at one k-point, with the atoms held where r²SCAN left them after a search in PBEsol, and corrected for its size", "program": "VASP 6.6.1, with our DFT code for the band gap and the permittivities, and pydefect 0.10.1 for the correction", "known_error": "Seventeen donors' levels were 0.19 eV from measured ones on average, but the six deeper than 0.1 eV were 0.4 off and the worst 1.7."}, "notes": ["Charges from +1 to −1 were calculated, in a supercell of 64 atoms whose images lie 11.6 Å apart. There, at one mean-value k-point, away from Γ, VASP relaxed twelve defect structures with PBEsol, and then, with r²SCAN, the best at each charge that the defect held. A relaxation stops, often at its first step in the second functional, once it is predicted to gain under 4 meV more in the first or 8 meV in the second, and that gain is counted. One that runs out of steps may have up to 50 meV left. The size correction (after Kumagai and Oba) uses a static permittivity of 9.3 to 9.8 by axis. Of three sites it is on the one that is lowest at a charge of +1, by 0.05 and 0.23 eV in PBEsol. Its other charges were started only there, and on another site its levels may differ.", "Only the nearest neighbours are listed, so longer bonds may be left out.", "The remaining notes are on the crystal's structure and ground state.", "r²SCAN puts Cu's and Ag's filled d levels too high, so such a compound's gap is typically 0.6 to 1.1 eV too narrow, and can close."], "caution": "Some of these results are doubtful; see the notes after them.", "structure": {"cell": {"a": 7.634, "b": 6.267, "c": 6.176}, "sites": [["Ag", "2a", 0, 0.1481, 0], ["Cu", "4b", 0.2486, 0.3189, 0.501], ["P", "2a", 0, 0.813, 0.5087], ["S", "2a", 0, 0.1344, 0.5936], ["S", "2a", 0, 0.7789, 0.1741], ["S", "4b", 0.2204, 0.6624, 0.6334]], "relaxed_in": "r²SCAN", "starting_structure": "a calculated one from the Materials Project"}, "values": {"host_band_gap_eV": 2.86, "stable_charges": [1, -1], "further_charges_may_be_stable": true, "transition_levels": [{"charges": "+1/-1", "above_valence_band_eV": 1.42, "below_conduction_band_eV": 1.44}]}, "ground_state": {"method": "r²SCAN", "program": "our DFT code", "energy_above_hull_meV_per_atom": 0, "magnetic_order": "none"}, "notes_on_the_results": {"notes": ["VASP then ran DD-RSH-CAM on four of the defect's structures and on the perfect cell, with the atoms held. Those are the states that were stable in r²SCAN or might become so, and the hybrid hasn't tested any other charge. The valence-band top is the perfect cell's highest level, moved by r²SCAN's step from its k-point to the true top, and the gap of 2.9 eV is DD-RSH-CAM's by our DFT code. DD-RSH-CAM's share of exact exchange falls from 100% at short range to 13% at long range, which is the inverse of the crystal's electronic permittivity, and is half way between at 0.4 Å. In our tests DD-RSH-CAM gives Cu₂O its measured gap, but makes those of CuCl, CuBr and CuI 0.5 to 0.8 eV too wide.", "As the Fermi level rises through the gap, the defect's charge goes from +1 to −1. (+1/−1) lies 1.42 eV above the valence-band top and 1.44 eV below the conduction-band bottom. It takes more than one electron at once, but there the charge 0 lies 0.08 eV higher, so near that a negative U isn't shown.", "Counting from the valence-band top, the study from r²SCAN's energies, in HSE06's gap of 2.4 eV, has (+1/0) at 0.96 eV; (0/−1) at 1.11 eV. That puts (+1/0) 1.46 eV and (0/−1) 1.31 eV below HSE06's conduction-band bottom.", "At a charge of +1, it has 1 P at 2.10 Å and 1 Cu at 2.77 Å, where S had 1 P at 2.08 Å, 2 Cu at 2.29 to 2.31 Å and 1 Ag at 2.58 Å. At a charge of −1, it has 2 Cu at 2.32 to 2.37 Å and 1 Ag at 2.62 Å, where S had 1 P at 2.08 Å, 2 Cu at 2.29 to 2.31 Å and 1 Ag at 2.58 Å, and one P atom has moved 1.4 Å away from the defect's site.", "At a charge of +1, DD-RSH-CAM leaves a force of 0.7 eV/Å, net of any in the perfect cell, on an atom, so that state might gain up to some tenths of an eV by relaxing."]}, "run_times": {"this_property": ["Our DFT code, r²SCAN DFPT permittivity and Born charges with their ground state (16 atoms, 54 k-points, 54-point k-mesh for the density and further k-points of its own for the field's response): 50 s on 16 vCPUs (AMD EPYC).", "Our DFT code, RPA@r²SCAN dielectric matrix at one q-point with its ground state (16 atoms, 2 k-points, 1,233 empty bands, 150 eV screening cutoff): 27 s on 16 vCPUs (AMD EPYC).", "Our DFT code, DD-RSH-CAM single point (16 atoms, 36 k-points): 69 s on 16 vCPUs (AMD EPYC).", "Our DFT code, DD-RSH-CAM's screened stand-in single point with band energies (16 atoms, 36 k-points, bands at 4 k-points): 2.5 min on 16 vCPUs (AMD EPYC).", "Our DFT code, r²SCAN single point (16 atoms, 36 k-points): 14 s on 4 vCPUs (AMD EPYC).", "Our DFT code, HSE06 single point with band energies (16 atoms, 36 k-points, bands at 4 k-points): 96 s on 16 vCPUs (AMD EPYC).", "Our DFT code, r²SCAN single point with band energies (16 atoms, 64 k-points, bands at 4 k-points): 18 s on 4 vCPUs (AMD EPYC).", "Our DFT code, r²SCAN DFPT Γ-point phonons, permittivity and Born charges with their ground state (16 atoms, 54 k-points, 54-point k-mesh for the density and further k-points of its own for the field's response): 81 s on 16 vCPUs (AMD EPYC).", "pydefect, finite-size charge corrections, 16 runs: 2 to 3 s each on 4 vCPUs, summing to 33 s.", "Its runs, timed or not, include those on the perfect crystal, and the semilocal search for the defect's structures."]}}